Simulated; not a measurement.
{"material": "amorphous La₆₆Hf₂₂Ti₁₂ oxide", "family": "amorphous high-κ oxides", "design": {"base": "La", "second": "Ti", "second_percent": 12, "third": "Hf", "third_percent": 22, "fourth": null, "fourth_percent": 0, "nitrogen": 0}, "nominal_atomic_percent": {"Hf": 8.24, "La": 24.72, "O": 62.55, "Ti": 4.49}, "method": "One cell of this glass, which learned potentials quenched from the melt and DFT then relaxed. One cell's values scatter about the glass's. Springs kept the hot anions from pairing. So fast a quench leaves more disorder than a real glass has, and the composition may really crystallise or unmix. VASP then calculated the cells in r²SCAN+rVV10 at one k-point, without spin. A cell counts as relaxed if no force is over 0.15 eV/Å. A learned potential proposes how the ions follow a strain or a field, and directions in which it slides are pinned. That can leave one cell's modulus a fifth too high. The moduli are Voigt's averages, an upper bound. Neighbours are counted within 1.32 times the cation's usual distance to its three nearest anions, and their means are over the cations. The mean bond length averages each kind of bond's median. The formation energy is from the elements' crystals and molecules, whose runs had their own cutoff and k-meshes, with no correction. The electrons' responses are plain r²SCAN's. The spectrum is of independent electrons on a finer mesh, with the empty bands raised by HSE06's shift. Tauc's line is fitted where α is 30,000 to 200,000 per cm, and no gap is given where it ends well below the cells' lowest transitions. The index is at 633 nm, from ε∞ in a finite field, with that spectrum's dispersion.", "check_against_measurements": {"summary": "Against measurements on dense films and bulk glasses of oxides and oxynitrides, this method's mean error, and its root-mean-square error in a change, were: density 1% low and 5% (45 cases); Young's modulus 18% low and 21% (29 cases); index 1% high and 3% (34 cases); dielectric constant κ 3% low and 37% (76 cases); Tauc gap 13% low and 23% (31 cases, and 1 with no value). Over amorphous materials of all sorts, they were 1% high and 2% for 50 bond lengths, and 1% high and 13% for 53 coordination numbers. No formation energy or thermal conductivity was compared.", "properties": {"density": {"bar": "met", "least_change_taken_as_resolved": "12%"}, "Young's modulus": {"bar": "missed, with an error in a change of 21% (23% among films), against a bar of 11% and 64% for predicting no change", "least_change_taken_as_resolved": "26%"}, "refractive index": {"bar": "missed, with an error in a change of 4.1% among films, against a bar of 3.5% and 19% for predicting no change", "least_change_taken_as_resolved": "7%"}, "dielectric constant κ": {"bar": "missed, with an error in a change of 37% (45% among films), against a bar of 15% and 90% for predicting no change", "least_change_taken_as_resolved": "57%"}, "Tauc gap": {"bar": "missed, with an error in a change of 23%, against a bar of 9% and 39% for predicting no change", "least_change_taken_as_resolved": "26%"}, "mean bond length": {"bar": "missed, with an error in a change of 2.7% among films, against a bar of 2% and 22% for predicting no change", "least_change_taken_as_resolved": "4%"}, "mean coordination number": {"bar": "missed, with an error in a change of 13% (15% among films), against a bar of 10% and 69% for predicting no change", "least_change_taken_as_resolved": "17%"}}}, "known_limit": "In the comparison with measurements, five of nine films with much La or Zr had a calculated κ of 1.6 to 1.8 times the measured one, though two of LaLuO₃ had a third too little. So a rise in κ that comes from adding either may not be real.", "atoms_in_the_cell": {"Hf": 8, "La": 24, "O": 62, "Ti": 5}, "density_g_per_cm3": 6.589, "youngs_modulus_gpa": 104.842, "mean_coordination": 6.459, "mean_bond_length_angstrom": 2.336, "formation_energy_ev_per_atom": -3.738, "static_dielectric_constant": 22.667, "refractive_index": 2.077, "tauc_gap_ev": 4.626, "bulk_modulus_gpa": 94.931, "shear_modulus_gpa": 39.836, "electronic_dielectric_constant": 4.179, "hse06_gap_between_levels_at_gamma_ev": 5.041, "failures": [], "structure_from_the_learned_potential": {"cubic_cell_side_angstrom": 11.497, "positions_angstrom": {"Hf": [[1.54, 3.893, 0.788], [2.173, 9.002, 10.716], [11.188, 2.262, 6.044], [10.024, 1.705, 8.981], [2.569, 5.829, 10.022], [10.946, 7.909, 4.758], [4.601, 0.06, 6.437], [8.59, 7.444, 6.97]], "La": [[2.241, 1.874, 3.931], [3.081, 5.671, 3.773], [8.343, 9.58, 3.336], [5.204, 3.983, 0.501], [5.42, 9.467, 9.159], [1.972, 1.791, 9.575], [2.218, 7.967, 7.273], [5.181, 8.265, 1.599], [8.483, 10.987, 6.853], [4.065, 0.262, 0.491], [11.019, 4.596, 3.583], [7.532, 5.765, 3.344], [8.995, 4.138, 0.035], [8.089, 11.4, 0.112], [11.002, 5.048, 8.095], [0.263, 0.01, 0.707], [7.982, 3.88, 6.524], [3.485, 4.086, 7.095], [5.476, 8.015, 5.474], [8.443, 1.91, 3.029], [11.264, 7.333, 1.238], [6.267, 5.8, 8.865], [2.202, 9.615, 3.509], [6.055, 1.864, 9.15]], "O": [[9.122, 0.018, 4.637], [6.231, 11.392, 7.667], [8.261, 0.897, 9.467], [3.76, 6.31, 6.027], [1.435, 4.09, 10.229], [1.369, 9.269, 1.097], [0.847, 9.015, 9.039], [9.677, 7.027, 3.316], [0.267, 2.498, 7.986], [11.195, 1.536, 10.563], [3.363, 7.74, 9.421], [4.218, 4.91, 9.422], [9.415, 6.66, 11.314], [10.762, 2.154, 3.892], [9.023, 4.165, 2.465], [7.436, 6.259, 5.668], [3.929, 3.55, 4.874], [1.215, 8.697, 5.402], [6.597, 7.736, 10.276], [6.847, 6.24, 1.039], [1.795, 5.74, 8.121], [10.235, 10.053, 10.881], [8.604, 5.755, 8.068], [6.826, 4.181, 10.419], [5.653, 1.364, 5.02], [4.346, 2.204, 10.682], [11.313, 4.849, 1.108], [0.779, 6.742, 3.539], [9.813, 0.127, 2.065], [1.398, 3.275, 5.624], [7.761, 9.021, 1.008], [1.323, 7.11, 11.043], [4.383, 10.408, 2.441], [7.865, 2.157, 0.775], [10.275, 4.144, 5.927], [5.903, 3.772, 7.538], [2.155, 11.103, 10.523], [9.277, 1.801, 6.916], [7.126, 3.508, 4.378], [1.076, 0.144, 2.886], [9.061, 8.828, 5.499], [1.954, 1.946, 0.711], [10.556, 11.261, 8.223], [3.788, 7.792, 3.349], [5.238, 4.647, 2.864], [6.911, 11.449, 2.566], [4.765, 1.854, 2.61], [9.207, 8.925, 8.334], [9.592, 3.617, 9.316], [4.068, 9.366, 11.338], [10.652, 6.938, 6.526], [3.795, 1.46, 7.656], [5.924, 11.319, 10.634], [4.072, 9.657, 7.063], [6.03, 10.318, 4.958], [10.932, 9.62, 3.576], [6.61, 7.981, 3.43], [1.746, 3.933, 2.825], [3.118, 5.155, 0.568], [0.345, 0.421, 5.431], [3.476, 11.421, 4.704], [6.675, 8.092, 7.512]], "Ti": [[5.361, 3.039, 3.941], [10.886, 0.039, 3.901], [7.818, 7.456, 0.08], [10.632, 9.722, 9.155], [5.416, 11.466, 3.632]]}}, "structure_relaxed_by_dft": {"cubic_cell_side_angstrom": 11.473, "positions_angstrom": {"Hf": [[1.533, 3.896, 0.745], [2.147, 8.996, 10.696], [11.172, 2.226, 6.087], [9.948, 1.691, 9.006], [2.588, 5.83, 9.997], [10.933, 7.897, 4.744], [4.582, 0.025, 6.41], [8.589, 7.449, 6.942]], "La": [[2.231, 1.857, 3.99], [3.064, 5.652, 3.717], [8.349, 9.561, 3.317], [5.288, 3.922, 0.531], [5.404, 9.444, 9.142], [2.136, 1.802, 9.472], [2.187, 7.961, 7.248], [5.196, 8.255, 1.587], [8.442, 10.959, 6.87], [4.06, 0.256, 0.501], [11.001, 4.565, 3.571], [7.538, 5.746, 3.328], [9.077, 3.951, 0.009], [8.114, 11.446, 0.1], [10.994, 5.048, 8.096], [0.229, 0.087, 0.676], [8.008, 3.884, 6.562], [3.5, 4.143, 7.053], [5.469, 7.984, 5.453], [8.397, 1.894, 3.064], [11.206, 7.337, 1.228], [6.277, 5.797, 8.874], [2.181, 9.594, 3.45], [6.054, 1.857, 9.099]], "O": [[9.12, 0.007, 4.642], [6.195, 11.357, 7.637], [8.186, 0.776, 9.313], [3.751, 6.307, 5.988], [1.391, 4.102, 10.16], [1.337, 9.3, 1.08], [0.829, 8.94, 9.023], [9.661, 7.013, 3.292], [0.245, 2.415, 8.076], [10.385, 1.709, 10.953], [3.366, 7.725, 9.407], [4.213, 4.89, 9.364], [9.393, 6.581, 11.284], [10.742, 2.149, 3.94], [9.022, 4.109, 2.454], [7.458, 6.249, 5.658], [3.911, 3.562, 4.847], [1.226, 8.677, 5.357], [6.59, 7.744, 10.252], [6.776, 6.281, 1.064], [1.8, 5.751, 8.098], [10.249, 9.997, 10.888], [8.607, 5.807, 8.077], [6.864, 4.216, 10.418], [5.638, 1.363, 5.007], [4.326, 2.193, 10.624], [11.292, 4.839, 1.093], [0.784, 6.716, 3.503], [9.779, 0.156, 2.081], [1.431, 3.239, 5.726], [7.842, 8.983, 0.986], [1.352, 7.091, 11.065], [4.368, 10.389, 2.432], [7.621, 2.194, 0.819], [10.303, 4.123, 5.947], [5.918, 3.764, 7.52], [2.105, 11.1, 10.432], [9.264, 1.762, 6.889], [7.115, 3.512, 4.398], [1.074, 0.186, 2.837], [9.082, 8.818, 5.476], [1.849, 1.941, 0.523], [10.63, 11.273, 8.309], [3.78, 7.768, 3.304], [5.246, 4.628, 2.858], [6.888, 11.401, 2.555], [4.729, 1.839, 2.606], [9.182, 8.962, 8.292], [9.407, 3.591, 9.099], [4.034, 9.364, 11.319], [10.671, 6.936, 6.523], [3.789, 1.451, 7.655], [5.907, 11.287, 10.636], [4.038, 9.625, 7.055], [5.992, 10.307, 4.971], [10.928, 9.606, 3.55], [6.608, 7.964, 3.431], [1.741, 3.869, 2.791], [3.145, 5.111, 0.543], [0.39, 0.416, 5.416], [3.455, 11.389, 4.686], [6.678, 8.108, 7.481]], "Ti": [[5.356, 3.035, 3.937], [10.87, 0.047, 3.896], [7.817, 7.413, 0.071], [10.617, 9.692, 9.153], [5.397, 11.447, 3.615]]}}, "run_times": ["melt and quench on the learned potential PET-MAD-S 1.6 (with VASP's single points, to correct its pressure), 6 runs (96 to 99 atoms): 12,575 to 30,314 s each on 4 vCPUs (AMD EPYC).", "r²SCAN+rVV10 relaxation in VASP, 6 runs (96 to 99 atoms): 615 to 9,374 s each on 16 vCPUs (AMD EPYC).", "r²SCAN response to a field in VASP, 4 runs (96 to 99 atoms): 2,366 to 2,848 s each on 16 vCPUs (AMD EPYC).", "r²SCAN+rVV10 force constants in VASP, 4 runs (96 to 99 atoms): 557 to 1,408 s each on 16 vCPUs (AMD EPYC).", "r²SCAN+rVV10 elastic constants in VASP, 6 runs (96 to 99 atoms): 1,670 to 3,568 s each on 16 vCPUs (AMD EPYC, Intel Xeon).", "HSE06 levels in VASP, 4 runs (96 to 99 atoms): 329 to 550 s each on 16 vCPUs (AMD EPYC, Intel Xeon).", "r²SCAN optical spectrum in VASP, 4 runs (96 to 99 atoms): 922 to 1,952 s each on 16 vCPUs (AMD EPYC)."]}